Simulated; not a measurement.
{"formula": "MgZnTe2", "space_group": "I-42d", "property": "Bader charges", "method": {"name": "r²SCAN+rVV10, with Bader's analysis of the density", "program": "our DFT code", "known_error": "In our tests on over 100 crystals, our DFT code's and VASP's mean charges of an element differed by 0.01 e in the median, and by about 0.3 e at most, in perchlorates, where our DFT code's match a calculation with all the electrons."}, "notes": ["A Bader charge is not an oxidation state: in a salt it's usually smaller, and in an alloy it also counts how the atoms share the space.", "Our own script averages the atoms' charges, and gives any maximum of the density on a bond between two like atoms of a non-metal or metalloid to those atoms.", "The values leave out spin–orbit coupling.", "The remaining notes are on the crystal's structure and ground state.", "The gap in r²SCAN+rVV10 is typically 20 to 30% too narrow, by our tests.", "With spin–orbit coupling a gap in r²SCAN+rVV10 is usually too narrow, so it needn't be nearer the real one than the gap without."], "structure": {"cell": {"a": 6.288, "c": 12.424}, "sites": [["Mg", "4a", 0, 0, 0], ["Zn", "4b", 0, 0, 0.5], ["Te", "8d", 0.2686, 0.25, 0.125]], "relaxed_in": "r²SCAN+rVV10", "starting_structure": "a calculated one from the Alexandria database"}, "values": {"mean_charges_e": {"Mg": 1.6, "Zn": 0.62, "Te": -1.11}, "mean_basin_volumes_Å3": {"Mg": 7.6, "Zn": 17.0, "Te": 49.1}}, "ground_state": {"method": "r²SCAN+rVV10", "program": "our DFT code", "energy_above_hull_meV_per_atom": 16, "magnetic_order": "none"}, "run_times": {"this_property": ["Our DFT code, r²SCAN+rVV10 single point with Bader charges (8 atoms, 147 k-points): 23 s on 4 vCPUs (AMD EPYC)."]}}